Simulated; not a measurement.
{"formula": "SrIn6Sn5", "space_group": "Immm", "property": "electric field gradients and quadrupole couplings", "method": {"name": "r²SCAN", "program": "dft", "known_error": "In our tests on 74 crystals, 83 quadrupole couplings of various elements lay typically 10% from the measured ones, and within 25% four times in five, though small ones can be far off."}, "notes": ["The gradients are for atoms at rest. Vzz is the tensor's principal value of largest size. A coupling is the size of eQVzz/h, for the isotope's tabulated quadrupole moment Q (Stone, IAEA, INDC(NDS)-0833, 2021). A site's number counts its element's sites in the structure's order.", "Spin–orbit coupling is left out, which can move the gradients at and beside In and Sn. In our tests it moved some heavy elements' by next to nothing, and Bi's in Bi₂Se₃ by over half.", "The remaining notes are on the crystal's structure and ground state.", "r²SCAN puts grey tin, the reference for Sn, about 0.1 eV per atom too far below white tin, the metal (against the real difference in Mehl et al., arXiv:2010.07168). So a metal's formation energy can be about 0.1 eV too high for each Sn atom, as our fit to measured intermetallics also finds, with a wide scatter. That changes its energy above the hull only where elemental Sn is a competing phase."], "caution": "Some of these results are doubtful; see the notes after them.", "values": {"sites": {"Sr": {"Vzz_1e21_V_per_m2": 0.67, "asymmetry": 0.5, "isotope": "87Sr", "quadrupole_coupling_size_MHz": 4.92, "highest_NQR_line_MHz": 0.804}, "In1": {"Vzz_1e21_V_per_m2": 5.31, "asymmetry": 0.57, "Vzz_axis": "along c", "isotope": "115In", "quadrupole_coupling_size_MHz": 99.1, "highest_NQR_line_MHz": 16.1}, "In2": {"Vzz_1e21_V_per_m2": -6.13, "asymmetry": 0.88, "Vzz_axis": "towards a neighbouring Sr", "isotope": "115In", "quadrupole_coupling_size_MHz": 114, "highest_NQR_line_MHz": 17.8}, "Sn1": {"Vzz_1e21_V_per_m2": -2.89, "asymmetry": 0.96}, "Sn2": {"Vzz_1e21_V_per_m2": 1.49, "asymmetry": 0.26}, "Sn3": {"Vzz_1e21_V_per_m2": 10.0, "asymmetry": 0.52}}}, "structure": {"cell": {"a": 4.387, "b": 10.287, "c": 14.745}, "sites": [["Sr", "2a", 0, 0, 0], ["In", "4h", 0, 0.2321, 0.5], ["In", "8l", 0, 0.2477, 0.1691], ["Sn", "2d", 0.5, 0, 0.5], ["Sn", "4i", 0, 0, 0.3432], ["Sn", "4j", 0.5, 0, 0.1914]], "relaxed_in": "r²SCAN", "starting_structure": "a calculated one from the Alexandria database"}, "ground_state": {"method": "r²SCAN", "program": "dft", "energy_above_hull_meV_per_atom": 117, "magnetic_order": "none"}, "notes_on_the_results": {"notes": ["By Löwdin's projections, In1's p orbital along the axis of Vzz holds 0.53 electrons, and the two across it 0.61 each on average; In2's p orbital along the axis of Vzz holds 0.63 electrons, and the two across it 0.53 each on average. These counts move charge from anions to cations, so they compare only between sites with like neighbours, and to about 0.03 electron. In our tests an imbalance of under 0.2 electron followed the gradient poorly.", "At Sr, Sn1, Sn2 and Sn3, a coarser mesh of k-points may change the gradient by up to a quarter, or by 0.04 × 10²¹ V/m² where it is small.", "Where the asymmetry is near 1, Vzz's sign and axis say little."]}, "run_times": {"this_property": ["r²SCAN single point with electric field gradients, 2 runs (12 atoms): 10 s (288 k-points) and 24 s (675 k-points) on 16 vCPUs (AMD EPYC).", "r²SCAN single point (12 atoms, 288 k-points): 20 s on 16 vCPUs (AMD EPYC).", "Together these used 14 vCPU-minutes."]}}